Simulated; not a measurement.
{"material": "amorphous B₀.₅Si₀.₅O₀.₇N₀.₇ on 4H-SiC", "family": "amorphous insulators on GaN and silicon carbide", "design": {"channel": "4H-SiC", "host": "B", "guest": "Si", "share": 0.5, "nitrogen": 0.5}, "what": "one periodic stack of amorphous B₀.₅Si₀.₅O₀.₇N₀.₇ and 4H-SiC(0001), with two interfaces", "formula": "B27C120H24N43O42Si147", "method": "Quenched from the melt with the learned potential PET-MAD, and partly relaxed in r²SCAN with the channel's inner planes held. The barriers use this stack's line-up, HSE06 edges for the channel, and dielectric-dependent PBE0 edges for the vibrating glass. The channel is two mirrored halves, whose backs are capped with hydrogen and face each other across a gap.", "check_against_measurements": {"summary": "Barriers for holes were compared with 18 photoemission values from three groups, mostly of simple oxides on GaN. A change of insulator within one group's values was 0.63 eV off, against 1.03 eV for predicting no change, but among the metal oxides alone it was hardly better than predicting no change. Barriers for electrons failed the same check (1.6 eV off, no better than no change), and oxynitrides, the interface's own dipole and the other properties are unchecked.", "properties": {"barrier for holes": {"bar": "missed, with an error in a change of 0.63 eV, where 0.5 was allowed and predicting no change gives 1.03", "least_change_taken_as_resolved": "0.65 eV"}}, "failed": {"barrier for electrons": "an error in a change of 1.63 eV, against a bar of 0.50 and 1.60 for predicting no change"}}, "known_limit": "Against 12 measured cases on GaN and SiC, ten of this method's conduction edges were within about 0.8 eV, as often high as low. MgO's was about 3 eV too low, and that of an oxide of Al and Ti 1.5 eV too high. So a change in the barrier for electrons between insulators was no better than predicting none.", "caveats": ["By our own rule, a cell is partly crystallised if its cations' strongest Bragg peak is over half a perfect crystal's. Glassy ones have 0.15 to 0.4 of it, and some lie between.", "The hybrid's gaps of these glasses can miss those of real films by about 2 eV either way. Silica's is 9.9 eV against a measured 8.9 (Afanas'ev and Stesmans, 2000), and MgO's barriers on GaN are 2.3 eV for holes and 0.1 for electrons, against a measured 1.2 and 2.8 (Supardan and colleagues, 2019)."], "against_photoemission": "This very pair wasn't compared. In the check's SiO₂ on 4H-SiC, the insulator's conduction edge over the channel's valence edge is 0.13 eV above one group's measured value, and the barrier for holes is 0.88 eV above one group's measured value. Nitrogen moves the valence edge, and this design may miss by another amount.", "quench_ps": 13.8, "partly_crystallised": false, "strongest_bragg_peak_of_the_cations": 0.169, "barriers_ev": {"electrons": 3.389, "holes": 0.189}, "r2scan_gap_at_one_k_point_ev": 0.634, "largest_force_left_ev_angstrom": 0.132, "structure_from_learned_potential": {"lattice_angstrom": [[9.228, 5.328, 0.0], [-9.228, 5.328, 0.0], [0.0, 0.0, 47.848]], "sites_fractional": [["Si", 0.0029, 0.5032, 0.5721], ["Si", 0.1655, 0.8319, 0.5726], ["Si", 0.9964, 0.998, 0.5716], ["Si", 0.1631, 0.3378, 0.5721], ["Si", 0.3321, 0.6668, 0.5717], ["Si", 0.3285, 0.1667, 0.5738], ["Si", 0.496, 0.4997, 0.5728], ["Si", 0.6709, 0.8411, 0.5732], ["Si", 0.4965, 0.9996, 0.5722], ["Si", 0.6765, 0.3419, 0.5743], ["Si", 0.8294, 0.6632, 0.5721], ["Si", 0.8253, 0.167, 0.573], ["C", 0.1667, 0.6689, 0.5584], ["C", 0.3301, 0.0025, 0.5603], ["C", 0.1646, 0.1682, 0.5606], ["C", 0.3324, 0.5009, 0.5588], ["C", 0.5013, 0.8352, 0.5599], ["C", 0.5006, 0.3332, 0.5619], ["C", 0.6636, 0.6684, 0.5605], ["C", 0.8342, 0.0052, 0.5591], ["C", 0.6618, 0.1696, 0.56], ["C", 0.836, 0.5033, 0.559], ["C", 0.9978, 0.8315, 0.5599], ["C", 0.9949, 0.3324, 0.5598], ["Si", 0.1664, 0.667, 0.5196], ["Si", 0.3328, 0.001, 0.5201], ["Si", 0.1665, 0.167, 0.5202], ["Si", 0.3334, 0.5005, 0.5197], ["Si", 0.5006, 0.8335, 0.5202], ["Si", 0.5, 0.3326, 0.5208], ["Si", 0.6655, 0.6671, 0.5204], ["Si", 0.8335, 0.0012, 0.5199], ["Si", 0.6657, 0.1674, 0.5202], ["Si", 0.8339, 0.5005, 0.5198], ["Si", 0.9996, 0.8324, 0.52], ["Si", 0.9989, 0.3328, 0.5201], ["C", 0.1667, 0.5, 0.5071], ["C", 0.3333, 0.8333, 0.5071], ["C", 0.1667, 1.0, 0.5071], ["C", 0.3333, 0.3333, 0.5071], ["C", 0.5, 0.6667, 0.5071], ["C", 0.5, 0.1667, 0.5071], ["C", 0.6667, 0.5, 0.5071], ["C", 0.8333, 0.8333, 0.5071], ["C", 0.6667, 1.0, 0.5071], ["C", 0.8333, 0.3333, 0.5071], ["C", 0.0, 0.6667, 0.5071], ["C", 0.0, 0.1667, 0.5071], ["Si", 0.1667, 0.5, 0.4675], ["Si", 0.3333, 0.8333, 0.4675], ["Si", 0.1667, 1.0, 0.4675], ["Si", 0.3333, 0.3333, 0.4675], ["Si", 0.5, 0.6667, 0.4675], ["Si", 0.5, 0.1667, 0.4675], ["Si", 0.6667, 0.5, 0.4675], ["Si", 0.8333, 0.8333, 0.4675], ["Si", 0.6667, 1.0, 0.4675], ["Si", 0.8333, 0.3333, 0.4675], ["Si", 0.0, 0.6667, 0.4675], ["Si", 0.0, 0.1667, 0.4675], ["C", 0.1667, 0.6667, 0.4543], ["C", 0.3333, 0.0, 0.4543], ["C", 0.1667, 0.1667, 0.4543], ["C", 0.3333, 0.5, 0.4543], ["C", 0.5, 0.8333, 0.4543], ["C", 0.5, 0.3333, 0.4543], ["C", 0.6667, 0.6667, 0.4543], ["C", 0.8333, 0.0, 0.4543], ["C", 0.6667, 0.1667, 0.4543], ["C", 0.8333, 0.5, 0.4543], ["C", 0.0, 0.8333, 0.4543], ["C", 0.0, 0.3333, 0.4543], ["Si", 0.1667, 0.6667, 0.4149], ["Si", 0.3333, 0.0, 0.4149], ["Si", 0.1667, 0.1667, 0.4149], ["Si", 0.3333, 0.5, 0.4149], ["Si", 0.5, 0.8333, 0.4149], ["Si", 0.5, 0.3333, 0.4149], ["Si", 0.6667, 0.6667, 0.4149], ["Si", 0.8333, 0.0, 0.4149], ["Si", 0.6667, 0.1667, 0.4149], ["Si", 0.8333, 0.5, 0.4149], ["Si", 0.0, 0.8333, 0.4149], ["Si", 0.0, 0.3333, 0.4149], ["C", 1.0, 0.5, 0.4018], ["C", 0.1667, 0.8333, 0.4018], ["C", 0.0, 0.0, 0.4018], ["C", 0.1667, 0.3333, 0.4018], ["C", 0.3333, 0.6667, 0.4018], ["C", 0.3333, 0.1667, 0.4018], ["C", 0.5, 0.5, 0.4018], ["C", 0.6667, 0.8333, 0.4018], ["C", 0.5, 1.0, 0.4018], ["C", 0.6667, 0.3333, 0.4018], ["C", 0.8333, 0.6667, 0.4018], ["C", 0.8333, 0.1667, 0.4018], ["Si", 1.0, 0.5, 0.3623], ["Si", 0.1667, 0.8333, 0.3623], ["Si", 0.0, 0.0, 0.3623], ["Si", 0.1667, 0.3333, 0.3623], ["Si", 0.3333, 0.6667, 0.3623], ["Si", 0.3333, 0.1667, 0.3623], ["Si", 0.5, 0.5, 0.3623], ["Si", 0.6667, 0.8333, 0.3623], ["Si", 0.5, 1.0, 0.3623], ["Si", 0.6667, 0.3333, 0.3623], ["Si", 0.8333, 0.6667, 0.3623], ["Si", 0.8333, 0.1667, 0.3623], ["C", 0.1667, 0.6667, 0.3491], ["C", 0.3333, 0.0, 0.3491], ["C", 0.1667, 0.1667, 0.3491], ["C", 0.3333, 0.5, 0.3491], ["C", 0.5, 0.8333, 0.3491], ["C", 0.5, 0.3333, 0.3491], ["C", 0.6667, 0.6667, 0.3491], ["C", 0.8333, 0.0, 0.3491], ["C", 0.6667, 0.1667, 0.3491], ["C", 0.8333, 0.5, 0.3491], ["C", 0.0, 0.8333, 0.3491], ["C", 0.0, 0.3333, 0.3491], ["H", 0.1667, 0.6667, 0.3267], ["H", 0.3333, 0.0, 0.3267], ["H", 0.1667, 0.1667, 0.3267], ["H", 0.3333, 0.5, 0.3267], ["H", 0.5, 0.8333, 0.3267], ["H", 0.5, 0.3333, 0.3267], ["H", 0.6667, 0.6667, 0.3267], ["H", 0.8333, 0.0, 0.3267], ["H", 0.6667, 0.1667, 0.3267], ["H", 0.8333, 0.5, 0.3267], ["H", 0.0, 0.8333, 0.3267], ["H", 0.0, 0.3333, 0.3267], ["Si", 0.9988, 0.5016, 0.0022], ["Si", 0.1716, 0.8335, 0.9993], ["Si", 0.0003, 0.0005, 0.0032], ["Si", 0.1662, 0.3292, 0.0023], ["Si", 0.3288, 0.6597, 0.0004], ["Si", 0.3282, 0.1642, 0.0009], ["Si", 0.4982, 0.5029, 0.9994], ["Si", 0.6709, 0.8415, 0.9981], ["Si", 0.4938, 0.9999, 0.9996], ["Si", 0.6712, 0.3343, 0.9996], ["Si", 0.8342, 0.6718, 0.9989], ["Si", 0.8297, 0.1608, 1.0], ["C", 0.166, 0.6659, 0.0137], ["C", 0.3313, 0.0001, 0.0137], ["C", 0.1663, 0.1659, 0.0158], ["C", 0.3327, 0.4986, 0.0145], ["C", 0.4981, 0.8326, 0.011], ["C", 0.5011, 0.334, 0.011], ["C", 0.6662, 0.671, 0.0114], ["C", 0.8326, 0.9996, 0.0143], ["C", 0.6642, 0.1647, 0.0122], ["C", 0.8327, 0.5023, 0.0135], ["C", 0.0029, 0.8329, 0.0126], ["C", 0.9967, 0.3319, 0.0122], ["Si", 0.1666, 0.6668, 0.0531], ["Si", 0.3325, 0.9997, 0.0529], ["Si", 0.167, 0.1666, 0.054], ["Si", 0.3337, 0.5001, 0.0533], ["Si", 0.5, 0.8331, 0.0519], ["Si", 0.5004, 0.3337, 0.0521], ["Si", 0.6666, 0.6679, 0.0519], ["Si", 0.8326, 0.9996, 0.0532], ["Si", 0.666, 0.1662, 0.0524], ["Si", 0.8331, 0.5007, 0.0529], ["Si", 0.0007, 0.8328, 0.0525], ["Si", 0.9991, 0.3329, 0.0527], ["C", 0.1667, 0.5, 0.0657], ["C", 0.3333, 0.8333, 0.0657], ["C", 0.1667, 1.0, 0.0657], ["C", 0.3333, 0.3333, 0.0657], ["C", 0.5, 0.6667, 0.0657], ["C", 0.5, 0.1667, 0.0657], ["C", 0.6667, 0.5, 0.0657], ["C", 0.8333, 0.8333, 0.0657], ["C", 0.6667, 1.0, 0.0657], ["C", 0.8333, 0.3333, 0.0657], ["C", 0.0, 0.6667, 0.0657], ["C", 0.0, 0.1667, 0.0657], ["Si", 0.1667, 0.5, 0.1052], ["Si", 0.3333, 0.8333, 0.1052], ["Si", 0.1667, 1.0, 0.1052], ["Si", 0.3333, 0.3333, 0.1052], ["Si", 0.5, 0.6667, 0.1052], ["Si", 0.5, 0.1667, 0.1052], ["Si", 0.6667, 0.5, 0.1052], ["Si", 0.8333, 0.8333, 0.1052], ["Si", 0.6667, 1.0, 0.1052], ["Si", 0.8333, 0.3333, 0.1052], ["Si", 0.0, 0.6667, 0.1052], ["Si", 0.0, 0.1667, 0.1052], ["C", 0.1667, 0.6667, 0.1184], ["C", 0.3333, 0.0, 0.1184], ["C", 0.1667, 0.1667, 0.1184], ["C", 0.3333, 0.5, 0.1184], ["C", 0.5, 0.8333, 0.1184], ["C", 0.5, 0.3333, 0.1184], ["C", 0.6667, 0.6667, 0.1184], ["C", 0.8333, 0.0, 0.1184], ["C", 0.6667, 0.1667, 0.1184], ["C", 0.8333, 0.5, 0.1184], ["C", 0.0, 0.8333, 0.1184], ["C", 0.0, 0.3333, 0.1184], ["Si", 0.1667, 0.6667, 0.1579], ["Si", 0.3333, 0.0, 0.1579], ["Si", 0.1667, 0.1667, 0.1579], ["Si", 0.3333, 0.5, 0.1579], ["Si", 0.5, 0.8333, 0.1579], ["Si", 0.5, 0.3333, 0.1579], ["Si", 0.6667, 0.6667, 0.1579], ["Si", 0.8333, 0.0, 0.1579], ["Si", 0.6667, 0.1667, 0.1579], ["Si", 0.8333, 0.5, 0.1579], ["Si", 0.0, 0.8333, 0.1579], ["Si", 0.0, 0.3333, 0.1579], ["C", 1.0, 0.5, 0.1709], ["C", 0.1667, 0.8333, 0.1709], ["C", 0.0, 0.0, 0.1709], ["C", 0.1667, 0.3333, 0.1709], ["C", 0.3333, 0.6667, 0.1709], ["C", 0.3333, 0.1667, 0.1709], ["C", 0.5, 0.5, 0.1709], ["C", 0.6667, 0.8333, 0.1709], ["C", 0.5, 1.0, 0.1709], ["C", 0.6667, 0.3333, 0.1709], ["C", 0.8333, 0.6667, 0.1709], ["C", 0.8333, 0.1667, 0.1709], ["Si", 1.0, 0.5, 0.2105], ["Si", 0.1667, 0.8333, 0.2105], ["Si", 0.0, 0.0, 0.2105], ["Si", 0.1667, 0.3333, 0.2105], ["Si", 0.3333, 0.6667, 0.2105], ["Si", 0.3333, 0.1667, 0.2105], ["Si", 0.5, 0.5, 0.2105], ["Si", 0.6667, 0.8333, 0.2105], ["Si", 0.5, 1.0, 0.2105], ["Si", 0.6667, 0.3333, 0.2105], ["Si", 0.8333, 0.6667, 0.2105], ["Si", 0.8333, 0.1667, 0.2105], ["C", 0.1667, 0.6667, 0.2237], ["C", 0.3333, 0.0, 0.2237], ["C", 0.1667, 0.1667, 0.2237], ["C", 0.3333, 0.5, 0.2237], ["C", 0.5, 0.8333, 0.2237], ["C", 0.5, 0.3333, 0.2237], ["C", 0.6667, 0.6667, 0.2237], ["C", 0.8333, 0.0, 0.2237], ["C", 0.6667, 0.1667, 0.2237], ["C", 0.8333, 0.5, 0.2237], ["C", 0.0, 0.8333, 0.2237], ["C", 0.0, 0.3333, 0.2237], ["H", 0.1667, 0.6667, 0.246], ["H", 0.3333, 0.0, 0.246], ["H", 0.1667, 0.1667, 0.246], ["H", 0.3333, 0.5, 0.246], ["H", 0.5, 0.8333, 0.246], ["H", 0.5, 0.3333, 0.246], ["H", 0.6667, 0.6667, 0.246], ["H", 0.8333, 0.0, 0.246], ["H", 0.6667, 0.1667, 0.246], ["H", 0.8333, 0.5, 0.246], ["H", 0.0, 0.8333, 0.246], ["H", 0.0, 0.3333, 0.246], ["N", 0.0003, 0.0196, 0.8709], ["N", 0.1119, 0.2769, 0.6925], ["B", 0.7769, 0.0112, 0.9505], ["N", 0.5311, 0.1115, 0.8181], ["Si", 0.7868, 0.8445, 0.7891], ["B", 0.5022, 0.2336, 0.7352], ["O", 0.2929, 0.444, 0.9199], ["O", 0.4744, 0.4732, 0.6074], ["N", 0.3574, 0.8308, 0.8289], ["O", 0.1541, 0.6196, 0.9183], ["B", 0.7771, 0.5176, 0.6242], ["B", 0.8641, 0.7019, 0.9329], ["B", 0.7386, 0.2505, 0.6232], ["O", 0.3731, 0.0788, 0.6564], ["O", 0.8521, 0.5649, 0.9209], ["B", 0.0558, 0.5002, 0.7466], ["O", 0.6666, 0.6763, 0.7957], ["Si", 0.1665, 0.6552, 0.9511], ["Si", 0.8912, 0.4694, 0.8018], ["B", 0.4429, 0.978, 0.8237], ["N", 0.0745, 0.2991, 0.8021], ["Si", 0.9511, 0.981, 0.9065], ["O", 0.7948, 0.54, 0.8108], ["B", 0.5545, 0.8871, 0.7832], ["B", 0.7594, 0.439, 0.7417], ["B", 0.7806, 0.286, 0.725], ["N", 0.7719, 0.1178, 0.832], ["Si", 0.5331, 0.6369, 0.7006], ["N", 0.7275, 0.0108, 0.6529], ["N", 0.4163, 0.8188, 0.7787], ["N", 0.1414, 0.6257, 0.7299], ["N", 0.9177, 0.0184, 0.6955], ["Si", 0.2836, 0.962, 0.8931], ["B", 0.3526, 0.7472, 0.804], ["O", 0.9996, 0.5241, 0.9651], ["N", 0.0085, 0.1125, 0.7472], ["O", 0.5948, 0.5569, 0.6801], ["N", 0.1596, 0.508, 0.6565], ["B", 0.1641, 0.1174, 0.8655], ["N", 0.7119, 0.8732, 0.6089], ["N", 0.2211, 0.2875, 0.8751], ["O", 0.1381, 0.8022, 0.8936], ["O", 0.554, 0.0365, 0.6833], ["Si", 0.7708, 0.6927, 0.7366], ["O", 0.5205, 0.3895, 0.7898], ["O", 0.8835, 0.4317, 0.7333], ["Si", 0.1089, 0.2671, 0.7649], ["Si", 0.233, 0.4366, 0.6763], ["B", 0.0021, 0.9692, 0.7494], ["O", 0.1901, 0.8369, 0.6072], ["Si", 0.1518, 0.3001, 0.9065], ["Si", 0.2102, 0.2544, 0.8121], ["O", 0.817, 0.1915, 0.7158], ["Si", 0.0912, 0.1115, 0.6859], ["Si", 0.9826, 0.2083, 0.7197], ["B", 0.1685, 0.692, 0.8941], ["N", 0.8718, 0.9456, 0.8198], ["B", 0.3422, 0.9487, 0.9508], ["O", 0.8386, 0.6844, 0.7058], ["Si", 0.3829, 0.9508, 0.676], ["O", 0.0227, 0.5046, 0.6061], ["N", 0.1144, 0.9415, 0.7469], ["N", 0.0703, 0.3669, 0.7435], ["O", 0.3935, 0.9285, 0.8743], ["B", 0.1991, 0.7387, 0.7153], ["O", 0.2926, 0.5994, 0.8077], ["N", 0.1435, 0.1088, 0.8329], ["O", 0.5995, 0.6453, 0.7317], ["O", 0.4705, 0.0053, 0.9655], ["N", 0.8174, 0.8015, 0.6568], ["Si", 0.828, 0.815, 0.6218], ["N", 0.1773, 0.3629, 0.6079], ["O", 0.6912, 0.2181, 0.6502], ["O", 0.6182, 0.8078, 0.6918], ["N", 0.1799, 0.3163, 0.9668], ["O", 0.0104, 0.017, 0.9694], ["O", 0.3235, 0.3709, 0.6558], ["O", 0.8187, 0.1376, 0.9658], ["N", 0.8336, 0.6549, 0.9638], ["O", 0.2648, 0.0814, 0.877], ["B", 0.2899, 0.1149, 0.6434], ["N", 0.8207, 0.0362, 0.9206], ["N", 0.0338, 0.5285, 0.7783], ["B", 0.412, 0.3307, 0.7698], ["O", 0.2959, 0.1444, 0.9668], ["O", 0.414, 0.0909, 0.7325], ["N", 0.7848, 0.2859, 0.7981], ["N", 0.6545, 0.299, 0.7312], ["N", 0.6926, 0.9388, 0.7913], ["O", 0.1413, 0.0761, 0.6516], ["N", 0.7254, 0.3712, 0.6101], ["B", 0.3283, 0.8035, 0.8586], ["Si", 0.6769, 0.5342, 0.7885], ["Si", 0.3308, 0.8243, 0.6192], ["N", 0.3143, 0.6658, 0.6076], ["O", 0.344, 0.8295, 0.6524], ["Si", 0.8312, 0.504, 0.9522], ["N", 0.9929, 0.975, 0.6084], ["O", 0.4721, 0.9714, 0.6064], ["O", 0.2212, 0.0987, 0.6997], ["Si", 0.124, 0.4941, 0.8036], ["N", 0.2613, 0.8744, 0.7024], ["O", 0.7929, 0.533, 0.6529], ["B", 0.3024, 0.3683, 0.8551], ["N", 0.2668, 0.2806, 0.7786], ["O", 0.709, 0.3505, 0.9653], ["N", 0.8542, 0.8448, 0.7571], ["Si", 0.1617, 0.5095, 0.6228], ["Si", 0.3222, 0.3624, 0.6226], ["O", 0.3609, 0.5509, 0.6978], ["N", 0.2056, 0.8241, 0.963], ["B", 0.1164, 0.0716, 0.622], ["B", 0.6804, 0.1717, 0.8154], ["B", 0.7741, 0.0021, 0.8173], ["Si", 0.1524, 0.1501, 0.9546], ["Si", 0.7674, 0.6402, 0.6739], ["O", 0.3499, 0.9986, 0.9243], ["O", 0.6962, 0.8785, 0.9638], ["O", 0.4452, 0.3205, 0.7428], ["Si", 0.3156, 0.4761, 0.953], ["N", 0.1152, 0.1345, 0.9206], ["N", 0.7806, 0.1512, 0.6087], ["N", 0.7566, 0.5509, 0.7565], ["O", 0.4731, 0.5077, 0.9652], ["N", 0.9965, 0.3056, 0.9042], ["B", 0.99, 0.0098, 0.8406], ["N", 0.9968, 0.4548, 0.8296], ["O", 0.2366, 0.6731, 0.871], ["Si", 0.914, 0.2739, 0.8197], ["N", 0.2932, 0.6182, 0.9646], ["N", 0.2801, 0.1698, 0.6142], ["N", 0.8991, 0.8233, 0.919], ["B", 0.8945, 0.1796, 0.9128], ["Si", 0.2415, 0.0, 0.7238], ["B", 0.7417, 0.0128, 0.6229], ["O", 0.3464, 0.3976, 0.8299], ["Si", 0.7711, 0.9136, 0.676], ["B", 0.6612, 0.0912, 0.6631], ["N", 0.8136, 0.6541, 0.6084]]}, "structure_after_r2scan": {"lattice_angstrom": [[9.228, 5.328, 0.0], [-9.228, 5.328, 0.0], [0.0, 0.0, 47.848]], "sites_fractional": [["Si", 0.005, 0.5009, 0.5725], ["Si", 0.1674, 0.8299, 0.5727], ["Si", 0.9983, 0.9959, 0.5719], ["Si", 0.165, 0.3355, 0.5722], ["Si", 0.3335, 0.665, 0.5717], ["Si", 0.3302, 0.1643, 0.5739], ["Si", 0.497, 0.4973, 0.5728], ["Si", 0.6729, 0.8384, 0.5734], ["Si", 0.4981, 0.9971, 0.5722], ["Si", 0.6779, 0.339, 0.5742], ["Si", 0.8307, 0.66, 0.5719], ["Si", 0.8266, 0.164, 0.573], ["C", 0.1677, 0.6668, 0.5584], ["C", 0.3317, 0.0006, 0.5601], ["C", 0.1663, 0.1663, 0.5604], ["C", 0.3337, 0.4992, 0.5587], ["C", 0.5031, 0.8333, 0.5597], ["C", 0.5021, 0.3312, 0.5617], ["C", 0.6646, 0.6657, 0.5603], ["C", 0.8359, 0.0029, 0.559], ["C", 0.663, 0.167, 0.5597], ["C", 0.8379, 0.5006, 0.5589], ["C", 0.9994, 0.8296, 0.5597], ["C", 0.9965, 0.3305, 0.5598], ["Si", 0.1663, 0.6666, 0.5198], ["Si", 0.3331, 0.0007, 0.5203], ["Si", 0.1665, 0.1666, 0.5203], ["Si", 0.3336, 0.5004, 0.5198], ["Si", 0.501, 0.8331, 0.5202], ["Si", 0.5003, 0.332, 0.5209], ["Si", 0.6655, 0.6666, 0.5205], ["Si", 0.8339, 0.001, 0.52], ["Si", 0.6657, 0.167, 0.5203], ["Si", 0.8345, 0.5002, 0.5199], ["Si", 1.0, 0.832, 0.5202], ["Si", 0.9991, 0.3325, 0.5203], ["C", 0.1667, 0.5, 0.5071], ["C", 0.3333, 0.8333, 0.5071], ["C", 0.1667, 1.0, 0.5071], ["C", 0.3333, 0.3333, 0.5071], ["C", 0.5, 0.6667, 0.5071], ["C", 0.5, 0.1667, 0.5071], ["C", 0.6667, 0.5, 0.5071], ["C", 0.8333, 0.8333, 0.5071], ["C", 0.6667, 1.0, 0.5071], ["C", 0.8333, 0.3333, 0.5071], ["C", 0.0, 0.6667, 0.5071], ["C", 0.0, 0.1667, 0.5071], ["Si", 0.1667, 0.5, 0.4675], ["Si", 0.3333, 0.8333, 0.4675], ["Si", 0.1667, 1.0, 0.4675], ["Si", 0.3333, 0.3333, 0.4675], ["Si", 0.5, 0.6667, 0.4675], ["Si", 0.5, 0.1667, 0.4675], ["Si", 0.6667, 0.5, 0.4675], ["Si", 0.8333, 0.8333, 0.4675], ["Si", 0.6667, 1.0, 0.4675], ["Si", 0.8333, 0.3333, 0.4675], ["Si", 0.0, 0.6667, 0.4675], ["Si", 0.0, 0.1667, 0.4675], ["C", 0.1667, 0.6667, 0.4543], ["C", 0.3333, 0.0, 0.4543], ["C", 0.1667, 0.1667, 0.4543], ["C", 0.3333, 0.5, 0.4543], ["C", 0.5, 0.8333, 0.4543], ["C", 0.5, 0.3333, 0.4543], ["C", 0.6667, 0.6667, 0.4543], ["C", 0.8333, 0.0, 0.4543], ["C", 0.6667, 0.1667, 0.4543], ["C", 0.8333, 0.5, 0.4543], ["C", 0.0, 0.8333, 0.4543], ["C", 0.0, 0.3333, 0.4543], ["Si", 0.1667, 0.6667, 0.4149], ["Si", 0.3333, 0.0, 0.4149], ["Si", 0.1667, 0.1667, 0.4149], ["Si", 0.3333, 0.5, 0.4149], ["Si", 0.5, 0.8333, 0.4149], ["Si", 0.5, 0.3333, 0.4149], ["Si", 0.6667, 0.6667, 0.4149], ["Si", 0.8333, 0.0, 0.4149], ["Si", 0.6667, 0.1667, 0.4149], ["Si", 0.8333, 0.5, 0.4149], ["Si", 0.0, 0.8333, 0.4149], ["Si", 0.0, 0.3333, 0.4149], ["C", 1.0, 0.5, 0.4018], ["C", 0.1667, 0.8333, 0.4018], ["C", 0.0, 0.0, 0.4018], ["C", 0.1667, 0.3333, 0.4018], ["C", 0.3333, 0.6667, 0.4018], ["C", 0.3333, 0.1667, 0.4018], ["C", 0.5, 0.5, 0.4018], ["C", 0.6667, 0.8333, 0.4018], ["C", 0.5, 1.0, 0.4018], ["C", 0.6667, 0.3333, 0.4018], ["C", 0.8333, 0.6667, 0.4018], ["C", 0.8333, 0.1667, 0.4018], ["Si", 1.0, 0.5, 0.3623], ["Si", 0.1667, 0.8333, 0.3623], ["Si", 0.0, 0.0, 0.3623], ["Si", 0.1667, 0.3333, 0.3623], ["Si", 0.3333, 0.6667, 0.3623], ["Si", 0.3333, 0.1667, 0.3623], ["Si", 0.5, 0.5, 0.3623], ["Si", 0.6667, 0.8333, 0.3623], ["Si", 0.5, 1.0, 0.3623], ["Si", 0.6667, 0.3333, 0.3623], ["Si", 0.8333, 0.6667, 0.3623], ["Si", 0.8333, 0.1667, 0.3623], ["C", 0.1667, 0.6667, 0.3491], ["C", 0.3333, 0.0, 0.3491], ["C", 0.1667, 0.1667, 0.3491], ["C", 0.3333, 0.5, 0.3491], ["C", 0.5, 0.8333, 0.3491], ["C", 0.5, 0.3333, 0.3491], ["C", 0.6667, 0.6667, 0.3491], ["C", 0.8333, 0.0, 0.3491], ["C", 0.6667, 0.1667, 0.3491], ["C", 0.8333, 0.5, 0.3491], ["C", 0.0, 0.8333, 0.3491], ["C", 0.0, 0.3333, 0.3491], ["H", 0.1667, 0.6667, 0.3267], ["H", 0.3333, 0.0, 0.3267], ["H", 0.1667, 0.1667, 0.3267], ["H", 0.3333, 0.5, 0.3267], ["H", 0.5, 0.8333, 0.3267], ["H", 0.5, 0.3333, 0.3267], ["H", 0.6667, 0.6667, 0.3267], ["H", 0.8333, 0.0, 0.3267], ["H", 0.6667, 0.1667, 0.3267], ["H", 0.8333, 0.5, 0.3267], ["H", 0.0, 0.8333, 0.3267], ["H", 0.0, 0.3333, 0.3267], ["Si", 0.9992, 0.5014, 0.0019], ["Si", 0.172, 0.8334, 0.9992], ["Si", 0.0004, 0.0007, 0.0029], ["Si", 0.1668, 0.329, 0.002], ["Si", 0.329, 0.6596, 0.0002], ["Si", 0.3278, 0.1634, 0.0006], ["Si", 0.498, 0.5027, 0.9991], ["Si", 0.671, 0.841, 0.998], ["Si", 0.4945, 0.0002, 0.9995], ["Si", 0.6712, 0.3343, 0.9993], ["Si", 0.8341, 0.6714, 0.9988], ["Si", 0.8293, 0.1602, 0.9997], ["C", 0.1659, 0.6655, 0.0137], ["C", 0.3319, 0.0001, 0.0138], ["C", 0.1663, 0.1655, 0.0158], ["C", 0.3331, 0.4986, 0.0145], ["C", 0.4984, 0.8326, 0.011], ["C", 0.5009, 0.3338, 0.0108], ["C", 0.6662, 0.6704, 0.0114], ["C", 0.8328, 0.9994, 0.0144], ["C", 0.6648, 0.1652, 0.0123], ["C", 0.8331, 0.5021, 0.0134], ["C", 0.0028, 0.8331, 0.0126], ["C", 0.9969, 0.3317, 0.012], ["Si", 0.1664, 0.6667, 0.0529], ["Si", 0.3325, 0.9997, 0.0528], ["Si", 0.1669, 0.1664, 0.0538], ["Si", 0.3337, 0.5, 0.0531], ["Si", 0.4999, 0.8329, 0.0517], ["Si", 0.5002, 0.3334, 0.0518], ["Si", 0.6665, 0.6678, 0.0518], ["Si", 0.8327, 0.9995, 0.053], ["Si", 0.666, 0.1662, 0.0522], ["Si", 0.8332, 0.5005, 0.0527], ["Si", 0.0008, 0.8329, 0.0523], ["Si", 0.999, 0.3327, 0.0525], ["C", 0.1667, 0.5, 0.0657], ["C", 0.3333, 0.8333, 0.0657], ["C", 0.1667, 1.0, 0.0657], ["C", 0.3333, 0.3333, 0.0657], ["C", 0.5, 0.6667, 0.0657], ["C", 0.5, 0.1667, 0.0657], ["C", 0.6667, 0.5, 0.0657], ["C", 0.8333, 0.8333, 0.0657], ["C", 0.6667, 1.0, 0.0657], ["C", 0.8333, 0.3333, 0.0657], ["C", 0.0, 0.6667, 0.0657], ["C", 0.0, 0.1667, 0.0657], ["Si", 0.1667, 0.5, 0.1052], ["Si", 0.3333, 0.8333, 0.1052], ["Si", 0.1667, 1.0, 0.1052], ["Si", 0.3333, 0.3333, 0.1052], ["Si", 0.5, 0.6667, 0.1052], ["Si", 0.5, 0.1667, 0.1052], ["Si", 0.6667, 0.5, 0.1052], ["Si", 0.8333, 0.8333, 0.1052], ["Si", 0.6667, 1.0, 0.1052], ["Si", 0.8333, 0.3333, 0.1052], ["Si", 0.0, 0.6667, 0.1052], ["Si", 0.0, 0.1667, 0.1052], ["C", 0.1667, 0.6667, 0.1184], ["C", 0.3333, 0.0, 0.1184], ["C", 0.1667, 0.1667, 0.1184], ["C", 0.3333, 0.5, 0.1184], ["C", 0.5, 0.8333, 0.1184], ["C", 0.5, 0.3333, 0.1184], ["C", 0.6667, 0.6667, 0.1184], ["C", 0.8333, 0.0, 0.1184], ["C", 0.6667, 0.1667, 0.1184], ["C", 0.8333, 0.5, 0.1184], ["C", 0.0, 0.8333, 0.1184], ["C", 0.0, 0.3333, 0.1184], ["Si", 0.1667, 0.6667, 0.1579], ["Si", 0.3333, 0.0, 0.1579], ["Si", 0.1667, 0.1667, 0.1579], ["Si", 0.3333, 0.5, 0.1579], ["Si", 0.5, 0.8333, 0.1579], ["Si", 0.5, 0.3333, 0.1579], ["Si", 0.6667, 0.6667, 0.1579], ["Si", 0.8333, 0.0, 0.1579], ["Si", 0.6667, 0.1667, 0.1579], ["Si", 0.8333, 0.5, 0.1579], ["Si", 0.0, 0.8333, 0.1579], ["Si", 0.0, 0.3333, 0.1579], ["C", 1.0, 0.5, 0.1709], ["C", 0.1667, 0.8333, 0.1709], ["C", 0.0, 0.0, 0.1709], ["C", 0.1667, 0.3333, 0.1709], ["C", 0.3333, 0.6667, 0.1709], ["C", 0.3333, 0.1667, 0.1709], ["C", 0.5, 0.5, 0.1709], ["C", 0.6667, 0.8333, 0.1709], ["C", 0.5, 1.0, 0.1709], ["C", 0.6667, 0.3333, 0.1709], ["C", 0.8333, 0.6667, 0.1709], ["C", 0.8333, 0.1667, 0.1709], ["Si", 1.0, 0.5, 0.2105], ["Si", 0.1667, 0.8333, 0.2105], ["Si", 0.0, 0.0, 0.2105], ["Si", 0.1667, 0.3333, 0.2105], ["Si", 0.3333, 0.6667, 0.2105], ["Si", 0.3333, 0.1667, 0.2105], ["Si", 0.5, 0.5, 0.2105], ["Si", 0.6667, 0.8333, 0.2105], ["Si", 0.5, 1.0, 0.2105], ["Si", 0.6667, 0.3333, 0.2105], ["Si", 0.8333, 0.6667, 0.2105], ["Si", 0.8333, 0.1667, 0.2105], ["C", 0.1667, 0.6667, 0.2237], ["C", 0.3333, 0.0, 0.2237], ["C", 0.1667, 0.1667, 0.2237], ["C", 0.3333, 0.5, 0.2237], ["C", 0.5, 0.8333, 0.2237], ["C", 0.5, 0.3333, 0.2237], ["C", 0.6667, 0.6667, 0.2237], ["C", 0.8333, 0.0, 0.2237], ["C", 0.6667, 0.1667, 0.2237], ["C", 0.8333, 0.5, 0.2237], ["C", 0.0, 0.8333, 0.2237], ["C", 0.0, 0.3333, 0.2237], ["H", 0.1667, 0.6667, 0.246], ["H", 0.3333, 0.0, 0.246], ["H", 0.1667, 0.1667, 0.246], ["H", 0.3333, 0.5, 0.246], ["H", 0.5, 0.8333, 0.246], ["H", 0.5, 0.3333, 0.246], ["H", 0.6667, 0.6667, 0.246], ["H", 0.8333, 0.0, 0.246], ["H", 0.6667, 0.1667, 0.246], ["H", 0.8333, 0.5, 0.246], ["H", 0.0, 0.8333, 0.246], ["H", 0.0, 0.3333, 0.246], ["N", 0.0038, 0.0188, 0.8706], ["N", 0.1194, 0.27, 0.6924], ["B", 0.7764, 0.0087, 0.9502], ["N", 0.5503, 0.1143, 0.8155], ["Si", 0.8027, 0.8434, 0.7879], ["B", 0.5244, 0.2364, 0.7342], ["O", 0.2924, 0.4455, 0.9197], ["O", 0.4754, 0.4694, 0.6071], ["N", 0.3765, 0.8366, 0.8289], ["O", 0.1563, 0.6247, 0.9179], ["B", 0.7834, 0.513, 0.6239], ["B", 0.864, 0.7021, 0.9327], ["B", 0.7435, 0.246, 0.6231], ["O", 0.3849, 0.0796, 0.6561], ["O", 0.8502, 0.5638, 0.9208], ["B", 0.0835, 0.5068, 0.7478], ["O", 0.6844, 0.6749, 0.7948], ["Si", 0.1695, 0.6576, 0.9505], ["Si", 0.916, 0.4736, 0.8017], ["B", 0.4612, 0.9827, 0.8222], ["N", 0.0968, 0.3002, 0.8027], ["Si", 0.9515, 0.9807, 0.9059], ["O", 0.8202, 0.5456, 0.8104], ["B", 0.5679, 0.8788, 0.7819], ["B", 0.7823, 0.4418, 0.7411], ["B", 0.8034, 0.2901, 0.7251], ["N", 0.7879, 0.117, 0.8304], ["Si", 0.5451, 0.6295, 0.7007], ["N", 0.7417, 0.0091, 0.653], ["N", 0.429, 0.8079, 0.7794], ["N", 0.165, 0.6285, 0.7302], ["N", 0.9259, 0.0002, 0.6956], ["Si", 0.2905, 0.9687, 0.8926], ["B", 0.3705, 0.7447, 0.8053], ["O", 0.0007, 0.5259, 0.9649], ["N", 0.0299, 0.1156, 0.7475], ["O", 0.6061, 0.5482, 0.6802], ["N", 0.1729, 0.5034, 0.6567], ["B", 0.1677, 0.1195, 0.8658], ["N", 0.7167, 0.8683, 0.6088], ["N", 0.2144, 0.2911, 0.8745], ["O", 0.1449, 0.8086, 0.8928], ["O", 0.5651, 0.0313, 0.6826], ["Si", 0.7899, 0.6921, 0.736], ["O", 0.545, 0.3886, 0.7902], ["O", 0.9072, 0.4336, 0.7343], ["Si", 0.1335, 0.2687, 0.7657], ["Si", 0.2438, 0.4298, 0.6767], ["B", 0.0227, 0.9708, 0.7492], ["O", 0.1937, 0.835, 0.6071], ["Si", 0.1485, 0.3023, 0.9061], ["Si", 0.2302, 0.2525, 0.8128], ["O", 0.84, 0.1944, 0.7163], ["Si", 0.0966, 0.1025, 0.6872], ["Si", 0.0065, 0.2198, 0.7217], ["B", 0.177, 0.6998, 0.8934], ["N", 0.8867, 0.9445, 0.8186], ["B", 0.3447, 0.9507, 0.9507], ["O", 0.8536, 0.6772, 0.705], ["Si", 0.3941, 0.9507, 0.6758], ["O", 0.0278, 0.501, 0.6065], ["N", 0.1362, 0.945, 0.7475], ["N", 0.0976, 0.3726, 0.7446], ["O", 0.4019, 0.9402, 0.8738], ["B", 0.2177, 0.7412, 0.7155], ["O", 0.3141, 0.5983, 0.8112], ["N", 0.155, 0.1061, 0.8336], ["O", 0.618, 0.6448, 0.7313], ["O", 0.4729, 0.0071, 0.9657], ["N", 0.8213, 0.7914, 0.6563], ["Si", 0.8323, 0.809, 0.6218], ["N", 0.1808, 0.3588, 0.6079], ["O", 0.7023, 0.2162, 0.6503], ["O", 0.6226, 0.798, 0.6905], ["N", 0.184, 0.3166, 0.9669], ["O", 0.0107, 0.019, 0.9692], ["O", 0.3305, 0.3626, 0.6557], ["O", 0.8161, 0.1348, 0.9658], ["N", 0.8353, 0.6552, 0.9638], ["O", 0.2718, 0.093, 0.879], ["B", 0.2975, 0.1113, 0.6434], ["N", 0.8204, 0.0345, 0.9207], ["N", 0.063, 0.5346, 0.7792], ["B", 0.4357, 0.3295, 0.7704], ["O", 0.2938, 0.141, 0.9667], ["O", 0.4356, 0.094, 0.7308], ["N", 0.8078, 0.2903, 0.7966], ["N", 0.6769, 0.3042, 0.7296], ["N", 0.7082, 0.9368, 0.7896], ["O", 0.1494, 0.0674, 0.6513], ["N", 0.7292, 0.3661, 0.6098], ["B", 0.3419, 0.8144, 0.8582], ["Si", 0.7, 0.5352, 0.7881], ["Si", 0.3342, 0.8221, 0.6193], ["N", 0.3171, 0.6639, 0.6074], ["O", 0.3498, 0.8277, 0.6522], ["Si", 0.8326, 0.5046, 0.952], ["N", 0.9973, 0.9712, 0.6084], ["O", 0.4746, 0.9685, 0.6061], ["O", 0.2345, 0.0989, 0.6996], ["Si", 0.1467, 0.4945, 0.805], ["N", 0.2736, 0.8756, 0.7021], ["O", 0.805, 0.5285, 0.6523], ["B", 0.3119, 0.3694, 0.8562], ["N", 0.2904, 0.2809, 0.7796], ["O", 0.7098, 0.3519, 0.9651], ["N", 0.8736, 0.8459, 0.7561], ["Si", 0.1682, 0.5064, 0.6232], ["Si", 0.3246, 0.3565, 0.6226], ["O", 0.3724, 0.5402, 0.6983], ["N", 0.2092, 0.8252, 0.9632], ["B", 0.1222, 0.0645, 0.6222], ["B", 0.6992, 0.1739, 0.8132], ["B", 0.7892, 0.0015, 0.8156], ["Si", 0.1527, 0.1505, 0.9541], ["Si", 0.7783, 0.6332, 0.6737], ["O", 0.3534, 0.9992, 0.9244], ["O", 0.6959, 0.8762, 0.9639], ["O", 0.4661, 0.3201, 0.7432], ["Si", 0.3161, 0.4763, 0.9526], ["N", 0.114, 0.1368, 0.9204], ["N", 0.783, 0.1456, 0.6085], ["N", 0.7781, 0.5525, 0.7561], ["O", 0.474, 0.5095, 0.9651], ["N", 0.9931, 0.3076, 0.9056], ["B", 0.0001, 0.007, 0.84], ["N", 0.0146, 0.4524, 0.8299], ["O", 0.2512, 0.6842, 0.8713], ["Si", 0.9315, 0.2736, 0.819], ["N", 0.2917, 0.6163, 0.9646], ["N", 0.2849, 0.166, 0.6137], ["N", 0.9003, 0.8238, 0.9191], ["B", 0.8919, 0.1791, 0.9132], ["Si", 0.2604, 0.0037, 0.7238], ["B", 0.7495, 0.0091, 0.6231], ["O", 0.3671, 0.3893, 0.8318], ["Si", 0.7795, 0.9054, 0.6761], ["B", 0.6745, 0.0892, 0.6631], ["N", 0.8169, 0.6485, 0.6079]]}, "definitions": "The barrier for holes is the channel's valence edge less the insulator's, and that for electrons is the insulator's conduction edge less the channel's. By our own rule, the glass's valence edge passes over one filled level for every 20 anions, which in oxides usually puts it 0.2 to 0.7 eV under the highest, and with nitrogen can put it further. Its conduction edge passes over up to as many empty levels that are spread over fewer than ten atoms.", "run_times": ["r²SCAN and HSE06 on the channel's crystal (8 atoms): 8 s on 16 vCPUs (Intel Xeon).", "melt, quench and vibrations of the glass with PET-MAD, 6 runs (134 atoms): 2,692 to 3,942 s each on 4 vCPUs (AMD EPYC).", "r²SCAN relaxation of the glass in the DFT code, 6 runs (134 atoms): 124 to 502 s each on 16 vCPUs (AMD EPYC, Intel Xeon).", "levels of the glass in the DFT code, once with HSE06 and twice with dielectric-dependent PBE0, 6 runs (134 atoms): 276 to 557 s each on 16 vCPUs (AMD EPYC, Intel Xeon).", "melt and quench of the insulator on the channel with PET-MAD, 10 runs (307 atoms): 1,153 to 1,946 s each on 16 vCPUs (AMD EPYC, Intel Xeon).", "r²SCAN relaxation of the stack in the DFT code, 10 runs (403 atoms): 193 to 441 s each on 16 vCPUs (AMD EPYC, Intel Xeon)."]}